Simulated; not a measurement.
{"formula": "Fe2Ni7Zn2", "space_group": "P-1", "property": "relaxed structure and formation energy", "method": {"name": "r²SCAN", "program": "dft", "known_error": "On magnetic metals in our tests, it missed measured formation enthalpies by 0.08 eV per atom and volumes by 2% on average. Its competing phases and elements may have used any of our builds. Put on one zero, their energies agreed within 0.13 meV per atom in nine of ten, but about one magnetic run in fifty ended in another state."}, "notes": ["A learned potential took the relaxation's first steps, and DFT finished it. No distortion of lower symmetry was looked for, except any that an order of spins or orbitals brings, so the crystal may be unstable against one.", "The hull is built from a list of measured and predicted phases of these elements, in the same method. Most of those were relaxed by a learned potential and then loosely by DFT, which in a few left the potential's cell as it was.", "In our tests the cohesive energies of 22 transition metals missed by 0.4 eV per atom on average, and a compound carries its elements' errors in proportion.", "The states at the Fermi level are averaged over about 0.1 eV.", "A label such as Ni1 counts that element's sites, in the structure's order.", "The formation energy is relative to ferromagnetic bcc Fe, ferromagnetic fcc Ni and hcp Zn.", "Our list of phases has no other structure of this formula, so none was compared.", "r²SCAN puts the magnetic metals Cr, Fe and Co too low in energy beside many of their compounds, so one that has been made can seem unstable, most of all where that element is among its competing phases. In our tests, the formation energies of CoSb, Co₂P, Zr₂Co, HfCo₂, FeGe, FeSi and Cr₃Si lay about 0.1 to 0.2 eV per atom above measured ones, but those of Pt's alloys with Cr or Fe (CrPt₃, FePt, FePt₃ and Fe₃Pt) lay about as far below.", "r²SCAN can give a metal moments that are too large, or that the real one lacks, and can choose the wrong order."], "structure": {"cell": {"a": 4.386, "b": 5.594, "c": 5.577, "alpha": 107.29, "beta": 97.08, "gamma": 105.33}, "sites": [["Fe", "2i", 0.3621, 0.4499, 0.285], ["Ni", "1a", 0, 0, 0], ["Ni", "2i", 0.1812, 0.7338, 0.6442], ["Ni", "2i", 0.2821, 0.0898, 0.4571], ["Ni", "2i", 0.4579, 0.8208, 0.0907], ["Zn", "2i", 0.091, 0.3548, 0.8109]], "relaxed_in": "r²SCAN", "before_relaxation": {"source": "a calculated one from the Alexandria database", "space_group": "P-1", "cell": {"a": 4.414, "b": 5.64, "c": 5.654, "alpha": 107.43, "beta": 97.55, "gamma": 105.15}, "sites": [["Fe", "2i", 0.3639, 0.4491, 0.2854], ["Ni", "1a", 0, 0, 0], ["Ni", "2i", 0.1807, 0.7314, 0.6433], ["Ni", "2i", 0.2817, 0.0924, 0.4573], ["Ni", "2i", 0.456, 0.8183, 0.0909], ["Zn", "2i", 0.0905, 0.3554, 0.8117]]}}, "values": {"formation_energy_eV_per_atom": -0.073, "energy_above_hull_meV_per_atom": 100, "cohesive_energy_eV_per_atom": 4.15, "band_gap_eV": 0.0, "states_at_fermi_level_per_eV_per_atom": 0.63, "unenhanced_sommerfeld_coefficient_mJ_per_K2_per_mol_of_atoms": 1.48, "density_g_per_cm3": 8.83, "volume_Å3_per_atom": 11.17, "magnetic_order": "ferromagnetic", "kind_of_order_is_decided_in_this_method": true, "net_moment_μB_per_formula_unit": 9.57, "dimensions_of_bonding": 3, "is_polar": false, "nearest_neighbours_Å": {"Fe–Fe": 2.38, "Fe–Ni": 2.44, "Ni–Ni": 2.44, "Ni–Zn": 2.47}, "neighbours": {"Fe": "1 Fe at 2.38 Å, 8 Ni at 2.44 to 2.58 Å and 3 Zn (1 at 2.55, 1 at 2.58 and 1 at 2.60 Å) [cuboctahedron]", "Ni1": "8 Ni (2 at 2.46, 2 at 2.50 and 4 at 2.53 Å), 2 Zn at 2.48 Å and 2 Fe at 2.50 Å [cuboctahedron]", "Ni2": "7 Ni at 2.46 to 2.57 Å, 3 Fe (1 at 2.46 and 2 at 2.52 Å) and 2 Zn at 2.51 and 2.52 Å [cuboctahedron]", "Ni3": "2 Fe at 2.44 and 2.50 Å, 8 Ni at 2.44 to 2.57 Å and 2 Zn at 2.47 and 2.48 Å [cuboctahedron]", "Ni4": "7 Ni at 2.46 to 2.53 Å, 3 Zn (1 at 2.50, 1 at 2.54 and 1 at 2.56 Å) and 2 Fe at 2.54 and 2.58 Å [cuboctahedron]", "Zn": "8 Ni at 2.47 to 2.56 Å, 3 Fe (1 at 2.55, 1 at 2.58 and 1 at 2.60 Å) and 1 Zn at 2.61 Å [cuboctahedron]"}, "lowest_mixture_of_other_formulas": [{"formula": "FeNi3", "space_group": "Pm-3m", "share_of_atoms": 0.545, "formation_energy_eV_per_atom": -0.13, "structure_is_from": "the Materials Project"}, {"formula": "NiZn", "space_group": "P4/mmm", "share_of_atoms": 0.364, "formation_energy_eV_per_atom": -0.254, "structure_is_from": "the Materials Project"}, {"formula": "FeNi", "space_group": "P4/mmm", "share_of_atoms": 0.091, "formation_energy_eV_per_atom": -0.105, "structure_is_from": "the Materials Project"}], "energy_above_that_mixture_meV_per_atom": 100}, "run_times": {"relaxation_and_ground_state": ["The learned potential PET-OMat, first guess at the structure, which DFT may not use (11 atoms): 8 s on 4 vCPUs (AMD EPYC).", "r²SCAN single point (11 atoms, 80 k-points, spin-polarised): 28 s on 4 vCPUs (Intel Xeon).", "r²SCAN single point, 26 runs: from 13 s (11 atoms, 432 k-points, spin-polarised, light settings) to 4.7 min (44 atoms, 192 k-points, spin-polarised) on 16 vCPUs, summing to 32 min.", "r²SCAN relaxation, 6 runs (spin-polarised): from 76 s (11 atoms, 336 k-points, 5 steps) to 2.8 min (44 atoms, 96 k-points, 4 steps) on 16 vCPUs (Intel Xeon), summing to 12 min.", "r²SCAN single point with band energies, 3 runs (11 atoms, 768 k-points, spin-polarised): from 40 s to 2.1 min (both of those: bands at 311 k-points) on 16 vCPUs, summing to 4.4 min.", "Together these used 13 vCPU-hours."]}}